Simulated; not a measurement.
{"formula": "C15H8FNO2", "space_group": "P-1", "property": "spin–orbit splittings at the band edges", "method": {"name": "r²SCAN with spin–orbit coupling", "program": "dft", "known_error": "In our tests on 11 semiconductors with no atom heavier than tellurium, r²SCAN's split-off energies were typically 5% under the measured ones (in Carrier and Wei, arXiv:cond-mat/0403409), while its gaps are usually too narrow, and its spin splittings have had only one test against measurement (Sakano et al., arXiv:1205.3005)."}, "notes": ["The bands, and so the gap, were made self-consistent with spin–orbit coupling, with no atom moved.", "The crystal has an inversion, which with time reversal keeps every level twofold, so no band's spins are split.", "Coordinates of k are in the reciprocal axes of the conventional cell.", "The remaining notes are on the crystal's structure and ground state.", "In a crystal of molecules, the gap in r²SCAN+rVV10 was typically 35 to 45% narrower than by G₀W₀ in our tests."], "structure": {"cell": {"a": 5.343, "b": 9.145, "c": 10.964, "alpha": 83.53, "beta": 81.04, "gamma": 81.44}, "sites": [["C", "2i", 0.0197, 0.1294, 0.1363], ["C", "2i", 0.0406, 0.1992, 0.3374], ["C", "2i", 0.0561, 0.4217, 0.7895], ["C", "2i", 0.0678, 0.3635, 0.6756], ["C", "2i", 0.0877, 0.7764, 0.4595], ["C", "2i", 0.0936, 0.2627, 0.4431], ["C", "2i", 0.1135, 0.7287, 0.3395], ["C", "2i", 0.1335, 0.61, 0.1143], ["C", "2i", 0.1393, 0.2009, 0.2117], ["C", "2i", 0.171, 0.8755, 0.6182], ["C", "2i", 0.1932, 0.9429, 0.8161], ["C", "2i", 0.2754, 0.357, 0.4601], ["C", "2i", 0.2925, 0.9473, 0.691], ["C", "2i", 0.3042, 0.7613, 0.2413], ["C", "2i", 0.3095, 0.7009, 0.1319], ["H", "2i", 0.0907, 0.1313, 0.0382], ["H", "2i", 0.1499, 0.5653, 0.0256], ["H", "2i", 0.1942, 0.4936, 0.7996], ["H", "2i", 0.285, 0.9946, 0.8784], ["H", "2i", 0.3022, 0.2578, 0.1749], ["H", "2i", 0.3735, 0.4717, 0.5932], ["H", "2i", 0.4456, 0.8305, 0.2516], ["H", "2i", 0.4592, 0.9998, 0.6517], ["O", "2i", 0.247, 0.8622, 0.4934], ["O", "2i", 0.442, 0.4008, 0.3772], ["N", "2i", 0.2514, 0.3988, 0.5783], ["F", "2i", 0.4942, 0.7299, 0.0367]], "relaxed_in": "r²SCAN+rVV10", "starting_structure": "a measured one from the Crystallography Open Database"}, "values": {"r²SCAN_gap_without_the_coupling_eV": 2.58, "r²SCAN_gap_with_the_coupling_eV": 2.58, "valence_top_at": "zone-boundary point k = (0, 0.5, 0)", "conduction_bottom_at": "zone-boundary point k = (0.5, 0, 0.5)", "valence_spin_splitting_meV": 0, "valence_spin_splitting_coefficient_α_eV_Å": 0, "conduction_spin_splitting_meV": 0, "conduction_spin_splitting_coefficient_α_eV_Å": 0}, "ground_state": {"method": "r²SCAN+rVV10", "program": "dft", "energy_above_hull_meV_per_atom": 247, "magnetic_order": "none"}, "notes_on_the_results": {"notes": ["Without the coupling, neither edge is a threefold level that lies clear of the other bands, so no split-off energy is given.", "The remaining notes are on the crystal's structure and ground state.", "Its volume ends 7% smaller than in the measured structure from which it began. The calculation leaves out thermal and zero-point expansion."]}, "run_times": {"this_property": ["r²SCAN single point, 2 runs (54 atoms): 7 s (20 k-points) and 16 s (84 k-points) on 16 vCPUs (AMD EPYC).", "r²SCAN single point with band energies, 3 runs (54 atoms, 20 k-points): from 10 s (bands at 30 k-points) to 25 s (bands at 81 k-points) on 16 vCPUs, summing to 49 s.", "r²SCAN+SOC single point with band energies (54 atoms, 20 k-points, with a search for the band edges over many further k-points): 21 s on 16 vCPUs (AMD EPYC).", "Together these used 25 vCPU-minutes."]}}